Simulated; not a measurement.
{"formula": "V2Ru3", "space_group": "I4/mmm", "property": "plasma frequency and Fermi velocity", "method": {"name": "r²SCAN", "program": "The DFT code and BoltzTraP2 26.3.1", "known_error": "In our tests on 28 metals, its plasma frequencies missed the measured ones by 13% in the median and were mostly too high, most of all in the magnets Fe and FeSn, at 1.7 and 2.6 times the measured."}, "notes": ["BoltzTraP2 interpolated the bands from 273 irreducible k-points. The sums over the Fermi surface are at 300 K, without spin–orbit coupling. The plasma frequency is Drude's, unscreened. All electrons are taken to have one mean free path λ, which isn't calculated. Correlations that make electrons heavier are left out."], "structure": {"cell": {"a": 2.982, "c": 15.264}, "sites": [["V", "4e", 0, 0, 0.3975], ["Ru", "2a", 0, 0, 0], ["Ru", "4e", 0, 0, 0.1862]], "relaxed_in": "r²SCAN", "starting_structure": "a calculated one from the Alexandria database"}, "values": {"plasma_frequency_eV": 3.39, "rms_fermi_velocity_1e5_m_per_s": 2.82, "resistivity_times_mean_free_path_1e-16_ohm_m2": 13.6, "lowest_plasma_frequency_eV": 2.1, "highest_plasma_frequency_eV": 3.87, "resistivity_times_mean_free_path_along_best_axis_1e-16_ohm_m2": 10.8, "resistivity_times_mean_free_path_along_worst_axis_1e-16_ohm_m2": 28.7}, "ground_state": {"method": "r²SCAN", "program": "dft", "energy_above_hull_meV_per_atom": 64, "magnetic_order": "none"}, "notes_on_the_results": {"notes": ["The plasma frequency is 3.87 eV in the ab plane and 2.10 along c, with a root mean square of 3.39.", "The resistivity times λ is 10.8 × 10⁻¹⁶ Ω m² in the ab plane and 28.7 along c, with a harmonic mean of 13.6."]}, "run_times": {"this_property": ["r²SCAN single point with band energies, 3 runs (5 atoms, 675 k-points): from 9 s (bands at 106 k-points) to 11 s (bands at 320 k-points) on 4 vCPUs (AMD EPYC), summing to 30 s.", "BoltzTraP2, band interpolation and Boltzmann transport, 2 runs (5 atoms): 5 s (9 bands, 106 irreducible k-points) and 6 s (8 bands, 273 irreducible k-points) on 4 vCPUs (Intel Xeon).", "Together these used 2.7 vCPU-minutes."]}}